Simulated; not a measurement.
{"formula": "YRh3B2", "space_group": "P6/mmm", "property": "surface energy and work function", "of": {"face": "(1 1 -2 1)", "termination": "half a plane of Rh, with YRh2B2 at 1.02 Å beneath it as cut"}, "method": {"name": "r²SCAN on a slab", "program": "dft", "known_error": "In our r²SCAN tests, work functions were 0.2 eV too low on average and up to 0.7 (37 faces of 16 crystals), and five elements' mean surface energies within 21% of measurement; compounds' are untested."}, "notes": ["The surface stress is rough: in our test on one face of a metal, it went from 0.8 to 1.9 N/m with the mesh and the thickness.", "The cut leaves half of one plane on each side, and a face that ends in a whole plane can have very different values.", "The slab is bare and stoichiometric. A learned potential (PET-OMat) chose its cut and starting positions, from which r²SCAN relaxed it. A reconstruction may have been missed, and no other thickness was tried."], "structure": {"cell": {"a": 5.394, "c": 3.114}, "sites": [["Y", "1a", 0, 0, 0], ["Rh", "3g", 0.5, 0, 0.5], ["B", "2c", "1/3", "2/3", 0]], "relaxed_in": "r²SCAN", "starting_structure": "a calculated one from the Materials Project", "slab": {"atoms": 72, "thickness_A": 12.2, "surface_cell": {"a": 8.24, "b": 9.34, "gamma": 90.0}}}, "values": {"surface_energy_J_per_m2": 1.91, "work_function_eV": 4.2, "tensile_surface_stress_averaged_over_directions_N_per_m": 2.4, "outer_atoms_move_out_from_slab_middle_A": {"Rh": -0.34}}, "ground_state": {"method": "r²SCAN", "program": "dft", "energy_above_hull_meV_per_atom": 2, "magnetic_order": "none"}, "notes_on_the_results": {"notes": ["The cut breaks 20.8 Y–Rh (3.11 Å), 18.2 Rh–Rh (2.70 to 3.11 Å), 15.6 Rh–B (2.20 Å), 10.4 Y–B (3.11 Å) and 2.6 Y–Y (3.11 Å) bonds per nm², for the two new faces together.", "Another cut of this face gives 1.92 J/m², as the mean of its two sides."]}, "run_times": {"this_property": ["The learned potential PET-OMat, first guess at the structure, which DFT may not use (6 atoms): 9 s on 4 vCPUs (AMD EPYC).", "The learned potential PET-OMat, screening and relaxations of candidate slabs, 3 runs (at most 112 atoms): from 41 s (1 face) to 4.0 min (11 faces) on 16 vCPUs (AMD EPYC), summing to 6.1 min.", "r²SCAN relaxation in a fixed cell, 6 runs (cell with vacuum): from 13 s (18 atoms, 84 k-points, 4 steps) to 92 s (36 atoms, 36 k-points, 6 steps) on 16 vCPUs, summing to 5.6 min.", "r²SCAN single point, 8 runs: from 12 s (12 atoms, 1,386 k-points) to 86 s (60 atoms, 66 k-points, cell with vacuum) on 16 vCPUs (AMD EPYC), summing to 6.3 min.", "r²SCAN single point, 2 runs (6 atoms): 41 s (2,592 k-points) and 43 s (2,772 k-points) on 4 vCPUs (Intel Xeon).", "Together these used 4.9 vCPU-hours.", "These runs were for 6 cuts of its faces together."]}}